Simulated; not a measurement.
{"formula": "BaAl2Br8", "space_group": "P2/c", "property": "band gap", "method": {"name": "HSE06, without phonons or spin–orbit coupling, but for the values that name the coupling", "program": "dft"}, "notes": ["Coordinates of k are in the reciprocal axes of the conventional cell."], "structure": {"cell": {"a": 7.985, "b": 7.46, "c": 13.145, "beta": 102.27}, "sites": [["Ba", "2e", 0, 0.1373, 0.25], ["Al", "4g", 0.204, 0.2782, 0.9447], ["Br", "4g", 0.0837, 0.2064, 0.6047], ["Br", "4g", 0.2608, 0.4408, 0.3869], ["Br", "4g", 0.2893, 0.2826, 0.1242], ["Br", "4g", 0.3561, 0.0673, 0.8724]], "relaxed_in": "r²SCAN+rVV10", "starting_structure": "a guess, made by putting other elements into another crystal's structure, and relaxing or resizing it with learned potentials"}, "values": {"band_gap_eV": 5.46, "gap_type": "indirect", "valence_top_at": "zone-boundary point k = (0.5, 0, 0)", "conduction_bottom_at": "Γ", "least_direct_gap_eV": 5.51, "least_direct_gap_at": "Γ", "band_gap_with_spin_orbit_eV": 5.44}, "ground_state": {"method": "r²SCAN+rVV10", "program": "dft", "energy_above_hull_meV_per_atom": 0, "band_gap_eV": 4.85, "magnetic_order": "none"}, "notes_on_the_results": {"notes": ["The gap with spin–orbit coupling is HSE06's, less the 0.02 eV that the coupling takes from the gap in r²SCAN on this structure."], "on_the_method": {"known_error": "In our tests on ten ionic halides to which it gave 4 to 6 eV, HSE06 was 1.1 to 2.6 eV narrower than the measured band gap."}}, "run_times": {"this_property": ["HSE06 single point with band energies (22 atoms, 8 k-points, bands at 4 k-points): 29 s on 32 vCPUs (Intel Xeon).", "r²SCAN single point (22 atoms, 12 k-points): 14 s on 4 vCPUs (Intel Xeon).", "r²SCAN single point (22 atoms, 60 k-points): 8 s on 16 vCPUs (AMD EPYC).", "r²SCAN single point with band energies, 2 runs (22 atoms, 12 k-points): 8 s (bands at 22 k-points) and 15 s (bands at 59 k-points) on 16 vCPUs.", "r²SCAN+SOC single point with band energies (22 atoms, 12 k-points, with a search for the band edges over many further k-points): 18 s on 16 vCPUs (AMD EPYC).", "Together these used 29 vCPU-minutes.", "Of these, the runs added for a study of the band edges with spin–orbit coupling (methods run: r²SCAN, r²SCAN+SOC) used 14 vCPU-minutes.", "A calculation may also rest on runs that weren't added for it."]}}